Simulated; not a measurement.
{"what": "The passage of one Zn atom through monolayer 1T-PtS₂ with one S vacancy in the upper face.", "series": ["Metals through monolayer 1T-PtS₂ with one S vacancy in the upper face (the metal changes)", "Zn through openings in monolayer 1T-PtS₂ (the opening changes)", "Zn through sheets with one chalcogen vacancy in the upper face (the sheet changes)"], "method": "Plane-wave PAW DFT in our DFT code, with a smooth cutoff about 570 eV, Gaussian smearing of 0.01 eV, a dipole correction and a search for lower electronic states at each minimum and top. Structures, and every value that names no other method, are from r²SCAN+rVV10 on Γ alone, at its own lattice constant. The values of HSE06+rVV10, rev-vdW-DF2, RPBE are single points at those structures, and not their own minima or saddles. HSE06's rVV10 has our DFT code's own fitted damping. RPBE has no dispersion. Each value under energies includes the change that r²SCAN+rVV10 gave on a Γ-centred 3×3 k-mesh. The periodic cell is neutral, with one guest, and the sheet free-standing, with no substrate, metal film or field. Energies are static, with no zero-point or thermal terms, and with collinear spin and no spin–orbit coupling.", "search": "The learned potential PET-MAD-S 1.6 proposed the structures: it dropped the atom on up to ten spots of each face (or of one, where they're alike) and put it at 16 random places in the sheet, all within 2.6 Å of the defect's middle, and relaxed 14 ways through, of which 3 had their minima relaxed in DFT. The minima and tops given here were then relaxed in r²SCAN+rVV10, with every atom free and the cell fixed, the tops by a climbing elastic band. The atom was also dropped into the widest channel in r²SCAN+rVV10 itself. The path is the lowest over all those hops, which may be joined through copies by symmetry. Hops that looked far lower than the highest weren't climbed. No path was tried on which the atom stays behind in place of one of the sheet's, so a lower route may exist.", "lab_check": "The barriers are unchecked, as we found no measured one for a metal's passage through a known opening. Against related measurements, mostly on supported sheets or bulk crystals, r²SCAN+rVV10 missed two of our marks. Taking a top under the free atom's energy plus 0.3 eV as passable, it gave 4 of 5 reported outcomes (3 of them inferred with DFT's help), but not the only one that was blocked, Au at bilayer silica. For K on graphene it gave a binding 46% (0.46 eV) stronger, and a height just over 7% lower, than those on graphite, against marks of 25% and 7%. It met our marks on 6 bond lengths in graphene's holes (1.2% off on average; 4 are EXAFS fits of N-doped carbon powders) and on adatoms' sites and magnetism (5 of 6 right, but not Co's site).", "known_errors": "The search can miss a lower path or minimum. A second one, with other random starts and twice the effort, moved 5 of 58 random cases' barriers by over 0.1 eV: one down by 0.4 eV (53%), and four up by 8 to 14%. Another learned potential led DFT to a barrier over 0.1 eV lower in 2 of 27 (by 4 to 5%), and to such a deeper minimum in 1 of 28 (by 7% of its binding). Cells about twice as large moved 10 barriers by 0.05 eV on average (1.5% of their mean, but 45% of the smallest), and their binding energies by up to 7%, though the cases that depend most on the k-mesh weren't among them. In 4 cases VASP, on the same structures, differed by up to 0.02 eV in the barrier (at most 8%) and up to 0.13 eV in the binding energy (29% of that one).", "definitions": "A minimum counts if the guest has pulled none of the sheet's atoms from its place and lies within 3.4 Å of the defect's axis, or else only where no other was found. A landing is the lowest such one that an atom dropped from that side relaxed into, which can lie within the sheet, or at which the proposed paths stopped at over 1.8 Å from the middle on that side, if the way from there has the same top. A barrier is the path's top over that landing, so it leaves out the energy to get away again afterwards. The binding energy is the free atom's and the empty sheet's, less that of the deepest minimum that counts, which needn't lie on the path. A height is over the sheet's middle plane, as that lies about the atom. The solid metal is hcp Zn.", "empty_sheet": {"cell": "Pt16S31", "unstrained_lattice_constant_A": 3.524, "faces_are_alike": false, "widest_straight_channel_radius_to_the_nuclei_A": 1.98, "cell_moment_muB": {"r²SCAN+rVV10": 0.0, "HSE06+rVV10": 0.0, "rev-vdW-DF2": 0.0, "RPBE": 0.0}, "highest_filled_and_lowest_empty_level_from_the_upper_vacuum_eV": {"r²SCAN+rVV10": [-6.29, -5.02], "HSE06+rVV10": [-6.51, -4.86]}, "about": "This is the lowest form that was found from starts near the plain cut. One whose atoms have hopped to other sites could be lower.", "largest_move_as_the_opening_relaxed_A": 0.09}, "free_atom_moment_muB": {"r²SCAN+rVV10": 0.0, "HSE06+rVV10": 0.0, "rev-vdW-DF2": 0.0, "RPBE": 0.0}, "outcome": "In r²SCAN+rVV10 the cell's moment is 2 μB at the upper landing and 0 at the top, so the barrier assumes that the spin changes freely on the way.", "energies": {"barrier_from_above_eV": {"r²SCAN+rVV10": 1.88, "HSE06+rVV10": 2.12, "rev-vdW-DF2": 1.77, "RPBE": 1.82}, "barrier_from_below_eV": {"r²SCAN+rVV10": 1.56, "HSE06+rVV10": 1.82, "rev-vdW-DF2": 1.52, "RPBE": 1.73}, "binding_energy_eV": {"r²SCAN+rVV10": 1.61, "HSE06+rVV10": 1.67, "rev-vdW-DF2": 0.89, "RPBE": 0.28}, "top_over_the_free_atom_eV": {"r²SCAN+rVV10": 0.27, "HSE06+rVV10": 0.45, "rev-vdW-DF2": 0.87, "RPBE": 1.53}, "deepest_minimum_over_the_solid_metal_eV": {"r²SCAN+rVV10": 0.07}, "top_over_the_solid_metal_eV": {"r²SCAN+rVV10": 1.95}}, "rates": {"about": "log₁₀ of the passages a second of an atom at the upper landing, by Arrhenius's law with an assumed, and not calculated, attempt frequency of 10¹³ per second. It leaves out getting away on the far side, and the atom's leaving by easier ways.", "at_100_C": {"r²SCAN+rVV10": -12.4, "HSE06+rVV10": -15.6, "rev-vdW-DF2": -10.9, "RPBE": -11.6, "spread_in_decades": 4.7}, "at_400_C": {"r²SCAN+rVV10": -1.1, "HSE06+rVV10": -2.9, "rev-vdW-DF2": -0.3, "RPBE": -0.6, "spread_in_decades": 2.6}}, "landing_from_above": {"height_A": 1.34, "nearest_neighbours_A": {"Pt": [2.46, 2.46, 2.46]}, "guest_hirshfeld_moment_muB": 0.12, "guest_bader_charge_e": 0.68, "largest_move_of_a_sheet_atom_A": 0.15, "cell_moment_muB": {"r²SCAN+rVV10": 2.0, "HSE06+rVV10": 2.0, "rev-vdW-DF2": 2.0, "RPBE": 2.0}, "highest_filled_and_lowest_empty_level_from_the_upper_vacuum_eV": {"r²SCAN+rVV10": [-5.77, -5.08], "HSE06+rVV10": [-6.15, -4.93]}}, "landing_from_below": {"height_A": -2.05, "nearest_neighbours_A": {"S": [2.21, 2.39, 2.39], "Pt": [2.45]}, "guest_hirshfeld_moment_muB": 0.0, "guest_bader_charge_e": 0.91, "sheet_bonds_opened": ["Pt–S from 2.40 to 3.53 Å"], "largest_move_of_a_sheet_atom_A": 0.77, "cell_moment_muB": {"r²SCAN+rVV10": 0.0, "HSE06+rVV10": 0.0, "rev-vdW-DF2": 0.0, "RPBE": 0.0}, "highest_filled_and_lowest_empty_level_from_the_upper_vacuum_eV": {"r²SCAN+rVV10": [-5.85, -5.07], "HSE06+rVV10": [-6.23, -4.84]}}, "top_of_the_path": {"height_A": 0.28, "nearest_neighbours_A": {"Pt": [2.34, 2.4, 2.5], "S": [2.44]}, "guest_hirshfeld_moment_muB": 0.0, "guest_bader_charge_e": 0.73, "sheet_bonds_opened": ["Pt–S from 2.34 to 3.46 Å"], "sheet_bonds_made": ["Pt–Pt from 3.55 to 2.73 Å"], "largest_move_of_a_sheet_atom_A": 0.93, "cell_moment_muB": {"r²SCAN+rVV10": 0.0, "HSE06+rVV10": 0.0, "rev-vdW-DF2": 0.0, "RPBE": 0.0}, "highest_filled_and_lowest_empty_level_from_the_upper_vacuum_eV": {"r²SCAN+rVV10": [-5.92, -5.24], "HSE06+rVV10": [-6.26, -5.17]}, "energy_of_bending_the_sheet_alone_eV": 3.52}, "path": {"about": "From above to below, in r²SCAN+rVV10, without the finer mesh. Energies count from the landing from above, and the images' include the smearing's entropy.", "steps": [{"minimum_eV": 0.0, "height_A": 1.34, "nearest_neighbours_A": {"Pt": [2.46, 2.46, 2.46]}}, {"hop": "climbed", "images_height_A": [1.34, 1.05, 0.69, 0.28, 0.02, -0.19, -0.35, -0.51], "images_eV": [0.0, 0.39, 1.51, 1.69, 1.51, 1.2, 0.75, 0.61], "images_cell_moment_muB": [2.0, 2.0, 0.0, 0.0, 0.0, 0.0, 0.0, 0.0]}, {"minimum_eV": 0.61, "height_A": -0.51, "nearest_neighbours_A": {"S": [2.26, 2.26], "Pt": [2.47, 2.69, 2.69]}}, {"hop": "climbed", "top_eV": 1.1, "images_height_A": [-0.51, -1.09, -0.78, -1.77, -1.68], "images_eV": [0.61, 0.76, 1.13, 0.66, 0.17], "images_cell_moment_muB": [0, 0, 0, 0, 0]}, {"minimum_eV": 0.17, "height_A": -1.68, "nearest_neighbours_A": {"S": [2.28, 2.31, 2.31], "Pt": [2.5]}}, {"hop": "climbed", "top_eV": 0.27, "images_height_A": [-1.68, -1.77, -1.75, -1.91, -2.05], "images_eV": [0.17, 0.27, 0.18, 0.23, 0.2], "images_cell_moment_muB": [0.0, 0.0, 0.0, 0.0, 0.0]}, {"minimum_eV": 0.2, "height_A": -2.05, "nearest_neighbours_A": {"S": [2.21, 2.39, 2.39], "Pt": [2.45]}}], "crosses_this_far_from_the_axis_A": 0.6, "higher_paths_tops_eV": [2.13, 2.33]}, "structures": {"about": "Cartesian positions in Å, from r²SCAN+rVV10, of the guest and of 24 of the sheet's atoms about its way.", "cell": [[14.094, 0.0, 0.0], [-7.047, 12.206, 0.0], [0.0, 0.0, 16.0]], "empty": ["Pt -1.71 0.99 -0.07", "S -1.75 -1.01 -1.29", "S -1.72 3.00 1.23", "S -3.53 2.04 -1.23", "Pt 1.75 -5.07 0.02", "Pt 0.00 -1.98 -0.07", "S 1.73 -2.99 1.23", "S 0.00 -4.08 -1.23", "Pt 1.71 0.99 -0.07", "S 3.46 -0.01 1.23", "S 1.75 -1.01 -1.29", "Pt 0.00 4.06 -0.02", "S 1.72 3.00 1.23", "S 0.00 2.02 -1.29", "Pt 3.51 -2.03 -0.02", "S 3.51 -4.07 -1.25", "Pt 5.26 1.01 0.03", "S 5.28 -1.01 -1.25", "S 3.53 2.04 -1.23", "S -3.46 -0.01 1.23", "Pt -1.75 -5.07 0.02", "Pt -3.51 -2.03 -0.02", "S -1.73 -2.99 1.23", "S -3.51 -4.07 -1.25"], "landing_from_above": ["Zn 0.00 0.00 1.37", "Pt -1.79 1.03 0.03", "S -1.74 -1.00 -1.19", "S -1.77 3.06 1.26", "S -3.63 2.10 -1.32", "Pt 1.76 -5.09 -0.01", "Pt 0.00 -2.06 0.03", "S 1.76 -3.07 1.26", "S 0.00 -4.19 -1.32", "Pt 1.79 1.03 0.03", "S 3.54 0.01 1.26", "S 1.74 -1.00 -1.20", "Pt 0.00 4.07 0.01", "S 1.77 3.06 1.26", "S 0.00 2.01 -1.19", "Pt 3.52 -2.03 0.01", "S 3.52 -4.06 -1.25", "Pt 5.29 1.02 -0.01", "S 5.28 -1.02 -1.25", "S 3.63 2.10 -1.32", "S -3.54 0.01 1.26", "Pt -1.76 -5.09 -0.01", "Pt -3.52 -2.03 0.01", "S -1.76 -3.07 1.26", "S -3.52 -4.06 -1.25"], "landing_from_below": ["Zn 0.00 -2.47 -2.01", "Pt -1.70 1.06 -0.03", "S -1.70 -1.00 -1.19", "S -1.73 3.03 1.26", "S -3.58 2.08 -1.24", "Pt 1.74 -5.10 -0.11", "Pt 0.00 -1.81 0.35", "S 1.72 -3.07 1.24", "S 0.00 -4.66 -1.74", "Pt 1.70 1.07 -0.03", "S 3.44 0.01 1.26", "S 1.70 -1.00 -1.19", "Pt 0.00 4.10 0.02", "S 1.73 3.03 1.26", "S 0.00 2.08 -1.24", "Pt 3.49 -2.04 0.01", "S 3.53 -4.05 -1.28", "Pt 5.26 1.01 0.04", "S 5.27 -1.01 -1.22", "S 3.58 2.08 -1.24", "S -3.44 0.01 1.26", "Pt -1.74 -5.10 -0.11", "Pt -3.49 -2.04 0.01", "S -1.72 -3.07 1.24", "S -3.53 -4.05 -1.28"], "top_of_the_path": ["Zn 0.22 -0.49 0.27", "Pt -1.74 1.04 -0.06", "S -1.80 -1.11 -1.15", "S -1.72 3.03 1.20", "S -3.57 2.04 -1.29", "Pt 1.82 -5.16 -0.05", "Pt -0.34 -2.76 0.30", "S 1.77 -3.13 1.22", "S 0.10 -4.21 -1.38", "Pt 1.86 1.20 -0.17", "S 3.49 0.07 1.17", "S 1.94 -0.81 -1.43", "Pt 0.01 4.11 -0.03", "S 1.78 3.11 1.20", "S 0.00 2.11 -1.32", "Pt 3.47 -2.00 -0.06", "S 3.54 -4.06 -1.28", "Pt 5.31 1.05 -0.03", "S 5.29 -0.99 -1.27", "S 3.70 2.16 -1.36", "S -3.48 0.06 1.29", "Pt -1.76 -5.08 0.05", "Pt -3.59 -2.03 0.16", "S -2.10 -3.13 1.65", "S -3.54 -4.03 -1.14"]}, "run_times": ["relaxation with r²SCAN+rVV10 in our DFT code (3 atoms): 8 s on 8 vCPUs (AMD EPYC).", "starting structures, relaxed by the learned potential PET-MAD-S 1.6 (47 atoms): 30 s on 4 vCPUs (AMD EPYC).", "r²SCAN+rVV10 relaxations in our DFT code, with searches for lower electronic states, 24 runs (47 to 48 atoms): 68 to 650 s each on 16 vCPUs (AMD EPYC, AMD EPYC 9755, Intel Xeon).", "a search for resting places and paths, by the learned potential PET-MAD-S 1.6 (48 atoms): 489 s on 8 vCPUs (Intel Xeon).", "r²SCAN+rVV10 climbing elastic band in our DFT code, with a search for lower electronic states at its top, 6 runs (48 atoms): 527 to 1,918 s each on 16 vCPUs (AMD EPYC, Intel Xeon).", "single points in our DFT code, with searches for lower electronic states, by r²SCAN+rVV10, rev-vdW-DF2, RPBE, 5 runs (1 to 48 atoms): 36 to 2,432 s each on 16 vCPUs (AMD EPYC, Intel Xeon).", "HSE06+rVV10 single point in our DFT code, started from r²SCAN+rVV10's, with searches for lower electronic states, 3 runs (48 atoms): 37 to 56 s each on one H100.", "single points in our DFT code, with searches for lower electronic states, by r²SCAN+rVV10 (47 atoms): 219 s on 16 vCPUs (Intel Xeon).", "HSE06+rVV10 single point in our DFT code, started from r²SCAN+rVV10's, with searches for lower electronic states, 2 runs (1 to 47 atoms): 15 to 29 s each on one H200.", "r²SCAN+rVV10 relaxation of the solid metal in our DFT code (2 atoms): 17 s on 8 vCPUs (AMD EPYC)."]}